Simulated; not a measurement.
{"material": "perovskite BaZrO₃ with 1 Al for Zr and 1 Ta for Zr in 8 formula units, in the lowest arrangement found, stress-free", "wanted": "its permittivity, soft modes and gap, as a capacitor's dielectric", "series": ["perovskite BaMO₃ with 1 Al for M and 1 Ta for M in 8 formula units, in the lowest arrangement found, stress-free: M changes", "perovskite BaZrO₃ with 1 Al for Zr and 1 M for Zr in 8 formula units, in the lowest arrangement found, stress-free: M changes", "perovskite BaZrO₃ with 1 Al for Zr in 8 formula units, made neutral, in the lowest arrangement found, stress-free: what makes it neutral changes", "perovskite BaZrO₃ with 1 M for Zr and 1 Ta for Zr in 8 formula units, in the lowest arrangement found, stress-free: M changes", "perovskite AZrO₃ with 1 Al for Zr and 1 Ta for Zr in 8 formula units, in the lowest arrangement found, stress-free: A changes"], "method": "Plane-wave PAW DFT in VASP 6.6.1 (a patched build, r10), at 0 K and without spin, in a neutral periodic cell, Ba₈Zr₆AlTaO₂₄. It has a cutoff of 600 eV, mostly the GW potentials, a correction for Pulay stress, and 8 k-points, moved a quarter of a step off Γ. The learned potential PET-MAD relaxed all 3 distinct arrangements of the added and missing atoms. It then searched for distortions from 40 shaken starts, and PBEsol relaxed its lowest 3 minima and went on from the lowest. Each functional relaxed the atoms and the lattice itself, and went on downhill wherever a vibration at Γ was unstable, alone or with a strain, whose stiffness was taken from the learned potential. So only distortions with this cell's period were tried. Force constants are by central differences: along all 117 directions in PBEsol, and along the soft and polar ones (21 in r²SCAN+rVV10 and 21 in the LDA) in the others, with PBEsol's between the rest. Optical permittivities and Born charges are by perturbation theory, which VASP doesn't have for meta-GGAs. So each permittivity that is labelled r²SCAN+rVV10 has that functional's structure and forces, but PBEsol's optical part and Born charges on that structure. For fields of 1 MV/cm, the atoms are relaxed at fixed strain under the field's forces on their zero-field Born charges, with the symmetry that the field leaves. Gaps are on a finer mesh through Γ. A hybrid's is for the r²SCAN+rVV10 structure, as PBEsol's gap there plus the hybrid's change from it on a coarse mesh. The dielectric-dependent hybrid is PBE0 with its share of exact exchange set to 1 over PBEsol's mean optical permittivity there.", "definitions": "Permittivities are relative and at fixed strain, for one domain with classical ions at 0 K, and have no part from moving walls, hopping defects or carriers. a, b and c are the conventional axes of the ideal perovskite structure, as this cell deforms them. Where it shears them, values along a, b and c are along the three perpendicular directions that lie nearest to them. A mean is a third of the trace. A numerical range is for every force constant being 0.1 eV/Å² stiffer or softer, and a permittivity is given as over a value where a direction that carries a dipole is too flat to resolve. The permittivity between two fields is the change in electric displacement over the change in field, each applied to the relaxed cell. An axis's soft mode is the lowest transverse vibration that gives at least a tenth of the ions' permittivity along it, or else the one that gives most. Where several give about a tenth, a slight change in the forces can change which that is. A negative frequency is an imaginary one. A polar distortion is one that allows a polarisation which the ions on their ideal sites wouldn't, and may be only a dopant's off-centring. Shifts are from the nearest ideal sites, less the anions' mean shift. Their polarisation has no part from the electrons, and includes that of the atoms that move around a dopant or vacancy, which isn't ferroelectricity. Space groups hold within 0.012 Å, and coordinations are Hoppe's effective ones. A cell's framework is the bonds of the cations on Zr's sites, up to 1.3 times each one's mean length. The cell counts as its phase while it keeps most of the ideal framework's bonds, gains few others, and keeps roughly its shape, so it may be tilted, distorted, or rebuilt around a dopant.", "known_errors": ["Against measurements, where the first method is judged by marks that were set beforehand. In these checks alone, a cell with any polar distortion counts as having a 1/ε of 0, since none of the measured crystals is ferroelectric.", "1/ε of zirconates, hafnates, scandates and like perovskites at room temperature, in r²SCAN+rVV10, PBEsol and the LDA: 22 values are off by a mean 10%, 13% and 11%, or with signs −2.5%, −8% and −2.3% (mark 20%). That passes.", "1/ε between undoped oxides or their axes, in r²SCAN+rVV10, PBEsol and the LDA: 20 changes are off by 23%, 24% and 26% of their mean size (mark 50%); the sign is right in 20, 20 and 20 of 20 (mark 80%). That passes. Scored again afterwards, with each polar cell's own permittivity: 20 changes are off by 24%, 26% and 26% of their mean size; the sign is right in 20, 19 and 20 of 20.", "1/ε with doping or alloying, in rutile, perovskites and MgO, where Al in rutile has only a sign, in r²SCAN+rVV10, PBEsol and the LDA: 7 changes are off by 132%, 122% and 136% of their mean size (mark 50%); the sign is right in 8, 5 and 7 of 10 (mark 80%). That misses. Scored again afterwards, with each polar cell's own permittivity: 7 changes are off by 62%, 72% and 63% of their mean size; the sign is right in 8, 6 and 7 of 10.", "The permittivity in a field has no check against measurements for such oxides.", "Undoped oxides' soft modes at room temperature, in r²SCAN+rVV10, PBEsol and the LDA: 11 values are off by a mean 17%, 27% and 15%, or with signs −14%, −27% and −9% (mark 15%). That misses.", "Undoped oxides' lattice constants at room temperature, in r²SCAN+rVV10, PBEsol and the LDA: 12 values are off by a mean 0.2%, 0.3% and 1.2%, or with signs −0.2%, −0.3% and −1.2% (mark 0.5%). That passes.", "Undoped oxides' optical permittivity, which for the first method is PBEsol's on its structure, in r²SCAN+rVV10, PBEsol and the LDA: 7 values are off by a mean 15%, 16% and 15%, or with signs 15%, 16% and 15% (mark 10%). That misses.", "Undoped oxides' gaps, mostly optical ones, in HSE06, the dielectric-dependent hybrid, r²SCAN+rVV10, PBEsol and the LDA: 18 values are off by a mean 8%, 6%, 29%, 42% and 40%, or with signs −2.6%, 3.0%, −29%, −42% and −40% (mark 10%); 11 changes are off by 38%, 20%, 38%, 48% and 43% of their mean size (mark 50%); the sign is right in 10, 11, 10, 9 and 10 of 11 (mark 80%). That passes.", "A ferroelectric cell's permittivity is that of one frozen domain. So a dopant or strain that makes it more polar can lower it here, and yet raise it at room temperature, by bringing the Curie point nearer. No such permittivity has a check against measurements.", "A finer k-mesh moved a soft mode's force constant by up to 0.1 eV/Å² in rutile, anatase and SrTiO₃, which is about 3% of a permittivity of 100, and 30% of one of 1,000. Equivalent axes can differ by as much. Four cases were repeated whole on finer meshes, which moved their gaps by under 1%.", "In the first 63 repeats in Quantum ESPRESSO, with other potentials, PBEsol's 1/ε differed by a median 3%. Soft crystals differed more: KTaO₃'s permittivity was about 330 here and 2,500 there, and BaO's 109 and 75.", "A doped cell is one arrangement, and not an average over them. So the arrangement, and the cell's shape, can decide the sign of a change, and of a trend with the share.", "The learned potential slightly favours polar forms. Of the first 135 cells that were searched again from another seed, two ended lower, by 1 and 4 meV per formula unit. "], "doubts": ["Some of these results are doubtful; see the notes after them."], "static_permittivity_along_a_b_c": {"r²SCAN+rVV10": [49.2, 49.2, 49.2], "PBEsol": [64.1, 64.1, 64.1], "LDA": [57.5, 57.5, 57.8]}, "mean_static_permittivity": {"r²SCAN+rVV10": 49.2, "PBEsol": 64.1, "LDA": 57.6}, "optical_permittivity_along_a_b_c": {"PBEsol on the r²SCAN+rVV10 structure": [4.94, 4.94, 4.94], "PBEsol": [4.93, 4.93, 4.93], "LDA": [4.92, 4.92, 4.93]}, "along c (the most polarisable axis in PBEsol)": {"static_permittivity's_numerical_range": {"r²SCAN+rVV10": [47.6, 50.9], "PBEsol": [61.0, 67.6], "LDA": [55.3, 60.7]}, "permittivity_between_fields_of_±1_MV_per_cm": {"r²SCAN+rVV10": 48.3, "PBEsol": 61.7, "LDA": 56.3}, "polarisation_gained_in_each_field_uC_per_cm2": {"r²SCAN+rVV10": [4.19, 4.19], "PBEsol": [5.38, 5.38], "LDA": [4.89, 4.89]}, "energy_stored_in_each_field_J_per_cm3": {"r²SCAN+rVV10": [2.06, 2.06], "PBEsol": [2.63, 2.63], "LDA": [2.4, 2.4]}}, "soft_mode_along_a_b_c_per_cm": {"r²SCAN+rVV10": [124, 124, 124], "PBEsol": [106, 106, 106], "LDA": [113, 113, 114]}, "its_share_of_the_ions'_permittivity": {"r²SCAN+rVV10": [0.54, 0.54, 0.54], "PBEsol": [0.68, 0.68, 0.68], "LDA": [0.61, 0.61, 0.63]}, "the_cell's_lowest_and_highest_optical_vibration_per_cm": {"PBEsol": [24, 826]}, "gap_eV": {"r²SCAN+rVV10": 3.28, "PBEsol": 2.81, "LDA": 2.81, "HSE06": 4.28, "dielectric-dependent hybrid": 4.62}, "dielectric-dependent_hybrid's_share_of_exact_exchange": 0.203, "space_group": {"r²SCAN+rVV10": "Pm-3m", "PBEsol": "Pm-3m", "LDA": "P4/m"}, "a_b_c_A": {"r²SCAN+rVV10": [4.144, 4.144, 4.144], "PBEsol": [4.133, 4.133, 4.133], "LDA": [4.1, 4.1, 4.105]}, "angles_deg": {"r²SCAN+rVV10": [90.0, 90.0, 90.0], "PBEsol": [90.0, 90.0, 90.0], "LDA": [90.0, 90.0, 90.0]}, "volume_per_formula_unit_A3": {"r²SCAN+rVV10": 71.17, "PBEsol": 70.61, "LDA": 69.0}, "mean_polar_shift_of_Zr_along_a_b_c_A": {"r²SCAN+rVV10": [0.0, 0.0, 0.0], "PBEsol": [0.0, 0.0, 0.0], "LDA": [0.0, 0.0, 0.0]}, "mean_angle_at_the_anions_that_join_octahedra_deg": {"r²SCAN+rVV10": 180.0, "PBEsol": 180.0, "LDA": 177.2}, "saddles_that_it_left": {"LDA": ["Pm-3m, with a vibration of 34i per cm, for a gain of 0.30 meV per formula unit"]}, "what_explains_them_in_r²SCAN+rVV10": {"by_element": {"Ba": {"mean_bond_A": 2.923, "shortest_bond_A": 2.839, "coordination": 11.8, "largest_shift_A": 0.11, "mean_PBEsol_born_charge_along_a_b_c_e": [2.76, 2.76, 2.76]}, "Zr": {"mean_bond_A": 2.092, "shortest_bond_A": 2.065, "coordination": 6.0, "largest_shift_A": 0.0, "mean_PBEsol_born_charge_along_a_b_c_e": [6.07, 6.07, 6.07]}, "Al": {"mean_bond_A": 2.006, "shortest_bond_A": 2.006, "coordination": 6.0, "largest_shift_A": 0.0, "mean_PBEsol_born_charge_along_a_b_c_e": [3.69, 3.69, 3.69]}, "Ta": {"mean_bond_A": 2.002, "shortest_bond_A": 2.002, "coordination": 6.0, "largest_shift_A": 0.0, "mean_PBEsol_born_charge_along_a_b_c_e": [7.46, 7.46, 7.46]}, "O": {"largest_shift_A": 0.07, "mean_PBEsol_born_charge_along_a_b_c_e": [-2.9, -2.9, -2.9]}}, "framework's_bonds": {"ideal": 48, "lost": 0, "new": 0}, "valence_edge": {"over_the_mean_potential_at_the_oxygen_cores_eV": 121.95, "elements'_shares": {"O": 0.98}}, "conduction_edge": {"over_the_mean_potential_at_the_oxygen_cores_eV": 125.23, "elements'_shares": {"Zr": 0.56, "Ta": 0.35, "O": 0.05}}}, "changes": {"from": "perovskite BaZrO₃, stress-free", "1000 over the mean static permittivity": {"r²SCAN+rVV10": -0.3, "PBEsol": -2.4, "LDA": -3.1, "methods_agree_on_the_sign": "too close to tell"}, "the permittivity between fields of ±1 MV/cm along the most polarisable axis": {"r²SCAN+rVV10": -0.1, "PBEsol": 5.5, "LDA": 6.5, "methods_agree_on_the_sign": "too close to tell"}, "the gap, in eV": {"r²SCAN+rVV10": -0.46, "PBEsol": -0.44, "LDA": -0.47, "HSE06": -0.47, "dielectric-dependent hybrid": -0.45, "methods_agree_on_the_sign": "yes"}}, "r²SCAN+rVV10_structure": {"cell_A": [[8.288, 0.0, 0.0], [0.0, 8.288, 0.0], [0.0, 0.0, 8.288]], "fractional_positions": {"Ba": "0.0078 0.0078 0.9922; 0.0078 0.0078 0.5078; 0.0078 0.4922 0.9922; 0.0078 0.4922 0.5078; 0.4922 0.0078 0.9922; 0.4922 0.0078 0.5078; 0.4922 0.4922 0.9922; 0.4922 0.4922 0.5078", "Zr": "0.2500 0.2500 0.2500; 0.2500 0.7500 0.2500; 0.2500 0.7500 0.7500; 0.7500 0.2500 0.2500; 0.7500 0.2500 0.7500; 0.7500 0.7500 0.7500", "Al": "0.2500 0.2500 0.7500", "Ta": "0.7500 0.7500 0.2500", "O": "0.2500 0.2500 0.9921; 0.9992 0.2500 0.2500; 0.2500 0.9992 0.2500; 0.2500 0.2500 0.5079; 0.0079 0.2500 0.7500; 0.2500 0.0079 0.7500; 0.2500 0.7500 0.0008; 0.9916 0.7500 0.2500; 0.2500 0.5008 0.2500; 0.2500 0.7500 0.4992; 0.9992 0.7500 0.7500; 0.2500 0.4921 0.7500; 0.7500 0.2500 0.0008; 0.5008 0.2500 0.2500; 0.7500 0.9916 0.2500; 0.7500 0.2500 0.4992; 0.4921 0.2500 0.7500; 0.7500 0.9992 0.7500; 0.7500 0.7500 0.0084; 0.5084 0.7500 0.2500; 0.7500 0.5084 0.2500; 0.7500 0.7500 0.4916; 0.5008 0.7500 0.7500; 0.7500 0.5008 0.7500"}}, "notes_on_the_results": {"doubts": ["In PBEsol and the LDA a vibration is so flat that the space group, and the directions of any tilts or polarisation, aren't settled."]}, "run_times": ["a search with the learned potential PET-MAD (40 atoms): 220 s on 16 vCPUs (AMD EPYC).", "PBEsol relaxation in VASP, 4 runs (40 atoms): 218 to 662 s each on 32 vCPUs (AMD EPYC, Intel Xeon).", "PBEsol forces on displaced atoms in VASP (40 atoms): 1,325 s on 32 vCPUs (AMD EPYC).", "r²SCAN+rVV10 relaxation in VASP (40 atoms): 2,207 s on 32 vCPUs (Intel Xeon).", "PBEsol permittivity and Born charges by perturbation theory in VASP, 2 runs (40 atoms): 1,141 to 2,010 s each on 32 vCPUs (AMD EPYC, Intel Xeon).", "r²SCAN+rVV10 forces on displaced atoms in VASP (40 atoms): 1,179 s on 32 vCPUs (AMD EPYC).", "r²SCAN+rVV10 relaxation under constant forces in VASP (40 atoms): 1,567 s on 32 vCPUs (Intel Xeon).", "r²SCAN+rVV10 levels on a fine mesh in VASP (40 atoms): 733 s on 32 vCPUs (Intel Xeon).", "PBEsol relaxation under constant forces in VASP (40 atoms): 491 s on 32 vCPUs (AMD EPYC).", "PBEsol levels on a fine mesh in VASP, 2 runs (40 atoms): 595 to 691 s each on 32 vCPUs (AMD EPYC).", "LDA relaxation in VASP, 2 runs (40 atoms): 404 to 495 s each on 32 vCPUs (Intel Xeon).", "LDA forces on displaced atoms in VASP, 2 runs (40 atoms): 334 to 1,354 s each on 32 vCPUs (AMD EPYC).", "LDA permittivity and Born charges by perturbation theory in VASP (40 atoms): 2,468 s on 32 vCPUs (AMD EPYC).", "LDA relaxation under constant forces in VASP (40 atoms): 497 s on 32 vCPUs (AMD EPYC).", "LDA levels on a fine mesh in VASP (40 atoms): 1,003 s on 32 vCPUs (AMD EPYC).", "HSE06 single point in VASP (40 atoms): 2,389 s on 32 vCPUs (Intel Xeon).", "dielectric-dependent hybrid single point in VASP (40 atoms): 1,120 s on 32 vCPUs (Intel Xeon)."]}